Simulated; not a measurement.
{"formula": "MgMnTeO6", "space_group": "P312", "property": "Raman spectrum", "method": {"name": "harmonic modes at Γ, from force constants by displacements in r²SCAN+U, and Born charges and Raman tensors by perturbation theory in PBEsol, with Placzek's formula for a powder's areas at 532 nm and 300 K, off resonance", "program": "The DFT code, with our own scripts for the modes, their symmetries and their areas", "known_error": "In our tests on 11 magnets with a gap, ten of them with a U, half of 62 measured Raman lines were met within 1.2%, and nine in ten within 3.8%."}, "notes": ["Strongest means of largest area. Widths aren't calculated, and a narrow line may stand taller.", "At third order the DFT code takes a magnet only in a GGA without a U, whose gap is usually far too narrow, and the response may then be several times too large. So the lines' areas, the permittivity and any longitudinal frequency are unsettled, and nothing that rests on them counts as a value.", "Only a few kinds of bond are examined in naming a mode's motion, so it may also stretch others.", "The magnetic order has less symmetry than the atoms, and the modes are averaged over its domains, so any splitting that it causes is left out.", "Scattering by magnons is left out.", "The values leave out spin–orbit coupling.", "The remaining notes are on the crystal's structure and ground state.", "In our tests on oxides, the gap in r²SCAN with a U missed measured ones by 0.5 eV on average, and was about as often too wide as too narrow.", "r²SCAN+U can choose the wrong magnetic order, or give one to a crystal that really has none."], "caution": "Some of these results are doubtful; see the notes after them.", "structure": {"cell": {"a": 4.97, "c": 4.535}, "sites": [["Mg", "1a", 0, 0, 0], ["Mn", "1d", "1/3", "2/3", 0.5], ["Te", "1f", "2/3", "1/3", 0.5], ["O", "6l", 0.0035, 0.3578, 0.7298]], "relaxed_in": "r²SCAN+U (U = 1.7 eV on Mn)", "starting_structure": "a calculated one, made by putting other elements into a structure from the Materials Project or the Crystallography Open Database and relaxing it with the learned potential PET-OMat"}, "values": {"lines_allowed_by_symmetry": 11, "strongest_line_cm-1": null, "strongest_line_percent_of_area": null, "strongest_line_efficiency_1e-9_per_cm_per_sr": null, "total_efficiency_1e-9_per_cm_per_sr": null, "lines": [{"frequency_cm-1": 256, "symmetry": "E", "area_percent_of_strongest": null, "kinetic_energy_and_motion": "Mg 91%"}, {"frequency_cm-1": 298, "symmetry": "E", "area_percent_of_strongest": null, "kinetic_energy_and_motion": "O 94%"}, {"frequency_cm-1": 347, "symmetry": "E", "area_percent_of_strongest": null, "kinetic_energy_and_motion": "O 76%, Te 24%"}, {"frequency_cm-1": 405, "symmetry": "E", "area_percent_of_strongest": null, "kinetic_energy_and_motion": "Mn 51%, O 32%, Te 16%"}, {"frequency_cm-1": 412, "symmetry": "A1", "area_percent_of_strongest": null, "kinetic_energy_and_motion": "O 100%"}, {"frequency_cm-1": 499, "symmetry": "E", "area_percent_of_strongest": null, "kinetic_energy_and_motion": "O 78%, Mn 21%; stretches Mn–O"}, {"frequency_cm-1": 540, "symmetry": "E", "area_percent_of_strongest": null, "kinetic_energy_and_motion": "O 99%; stretches Mn–O"}, {"frequency_cm-1": 621, "symmetry": "E", "area_percent_of_strongest": null, "kinetic_energy_and_motion": "O 95%; stretches Te–O"}, {"frequency_cm-1": 637, "symmetry": "A1", "area_percent_of_strongest": null, "kinetic_energy_and_motion": "O 100%; stretches Mn–O"}, {"frequency_cm-1": 689, "symmetry": "E", "area_percent_of_strongest": null, "kinetic_energy_and_motion": "O 93%; stretches Te–O"}, {"frequency_cm-1": 701, "symmetry": "A1", "area_percent_of_strongest": null, "kinetic_energy_and_motion": "O 100%; stretches Te–O"}], "optical_modes_by_where_symmetry_allows_them": {"Raman": "3A1", "infrared": "5A2", "Raman and infrared": "8E"}, "mean_electronic_permittivity_in_PBEsol": null}, "ground_state": {"method": "r²SCAN+U", "program": "dft", "energy_above_hull_meV_per_atom": 0, "magnetic_order": "antiferromagnetic"}, "notes_on_the_results": {"notes": ["By the unsettled areas, the line of largest area, at 701 cm⁻¹ and of symmetry A1, has an efficiency of 1239 × 10⁻⁹ per cm and steradian, and 62% of the area of all the transverse lines. Together, they have 1988 × 10⁻⁹ per cm and steradian.", "In the vibration at 701 cm⁻¹, with the largest move of an atom taken as 0.1 Å, the first-order changes of length include +0.02 Å for Mn–O (1.90 Å long), +0.10 Å for Te–O (1.92 Å long) and −0.08 Å for Mg–O (2.15 Å long).", "With a least direct gap of only 1.60 eV in PBEsol, the Raman strengths are rough, and in our test a gap of 1.2 eV gave ZnO the wrong strongest line. They grow fast as a gap narrows, so any error in the gap shows in them, and a laser of 2.33 eV that is near the real gap, or above it, gives other strengths, by resonance.", "Polar modes are given at their transverse frequencies, with only the Raman area that is scattered within about 15 cm⁻¹ of those. Their longitudinal and oblique waves scatter at other frequencies, up to 731 cm⁻¹, and are left out of the lines, the total and the shares.", "A separate calculation of its harmonic spectrum, by frozen waves, found no imaginary mode at its own wavevectors."]}, "run_times": {"this_property": ["r²SCAN+U finite-difference Γ-point phonons with their ground state (18 atoms, 90 k-points, spin-polarised): 4.4 min on 16 vCPUs (AMD EPYC).", "PBEsol single point, 3 runs (18 atoms, spin-polarised): from 16 s (45 k-points) to 33 s (90 k-points) on 4 vCPUs (Intel Xeon), summing to 68 s.", "PBEsol single point (18 atoms, 245 k-points, spin-polarised): 10 s on 16 vCPUs (AMD EPYC).", "PBEsol DFPT Raman tensors and χ⁽²⁾ with their ground state (18 atoms, 80 k-points, 96-point k-mesh for the field's response in a reduced basis, spin-polarised): 21 min on 16 vCPUs (Intel Xeon).", "PBEsol DFPT permittivity and Born charges with their ground state (18 atoms, 90 k-points, further k-points of its own for the field's response, spin-polarised): 38 s on 16 vCPUs (Intel Xeon).", "PBEsol single point with band energies, 3 runs (18 atoms, 245 k-points, spin-polarised): from 29 s (bands at 107 k-points) to 29 s (bands at 51 k-points) on 16 vCPUs (Intel Xeon), summing to 87 s.", "Together these used 7.4 vCPU-hours."]}}